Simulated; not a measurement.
{"formula": "MgFe2PdO6", "space_group": "R3", "property": "lattice thermal conductivity", "of": {"temperature_K": 600}, "method": {"name": "the phonons' Boltzmann equation with three-phonon, four-phonon and isotope scattering but none by spins, and wave-like tunnelling between branches, on forces from r²SCAN+U", "program": "The DFT code, phono3py 4.13 and FourPhonon 1.3, with our own scripts for the force constants", "known_error": "In our test of r²SCAN near 300 K on 44 crystals that are bonded in three dimensions, it lay typically 13% above single crystals' measured values and 50% above polycrystals', and one in ten was off by a factor of 2. None of those was a metal or a magnet, or held hydrogen."}, "notes": ["The crystal is taken as perfectly ordered, and any mixing of its elements on one kind of site, as in a solid solution, would usually lower the conductivity, and greatly if their masses differ widely.", "The conductivity is a mean over directions, for the perfect lattice as it is at 0 K, whether or not that survives to this temperature.", "The force constants were fitted to the forces in 70 randomly displaced supercells, with Born charges found by perturbation theory with PBEsol+U, on the crystal as relaxed in that, with a U of 3.5 eV on Fe.", "The forces are those of the antiferromagnetic state that was calculated, at 0 K. Heat that the spins carry is left out, and so is their scattering of phonons. That scattering would lower the lattice's part, above all where the spins are disordered. In our test at 300 K, MnF₂, MnO and MnTe, and NiO and Fe₂O₃ with a U, came out at 0.7 to 1.4 times their measured conductivities, but Cr₂O₃ at 3.4 times.", "The strongest bonds set the cubic forces' share, which says little of a loosely held atom.", "The carriers' medians are weighted by the heat that each mode carries, and that of the free path needn't be the product of the other two. These medians follow whichever modes still carry the heat, so more scattering can raise them.", "Branches are counted from the lowest at each wavevector.", "The phonons' mesh has 1,089 wavevectors, and a listed mode's share of the heat is that of all its equivalent wavevectors together. The modes nearest Γ also stand for the longer waves that the mesh misses, so their shares, and those of the lowest frequencies, depend on the mesh.", "Tunnelling between branches is in the conductivity, and is left out of the shares of the heat and of the medians.", "An element's sites are numbered in the order in which the structure lists them.", "The heat capacity and the diffusivity too are the vibrations' alone.", "Wavevectors q are in the reciprocal axes of the conventional cell.", "The remaining notes are on the crystal's structure and ground state.", "In our tests on oxides, the gap in r²SCAN with a U missed measured ones by 0.5 eV on average, and was about as often too wide as too narrow.", "r²SCAN+U can choose the wrong magnetic order, or give one to a crystal that really has none."], "values": {"conductivity_W_per_m_K": 6.2, "conductivity_by_axis_W_per_m_K": {"a": 5.9, "b": 5.9, "c": 6.8}, "isotopically_pure_conductivity_W_per_m_K": 6.2, "conductivity_in_100_nm_grains_W_per_m_K": 4.4, "conductivity_by_axis_within_one_100_nm_grain_W_per_m_K": {"a": 4.2, "b": 4.2, "c": 4.8}, "frequency_below_which_heat_is_carried_in_100_nm_grains_cm-1": {"50%": 104, "90%": 212}, "percent_of_heat_by_the_lowest_three_branches_in_100_nm_grains": 84, "lattice_thermal_diffusivity_mm2_per_s": 1.7, "isochoric_heat_capacity_MJ_per_m3_K": 3.71, "heat_carriers": {"median_free_path_nm": 27, "median_speed_km_per_s": 3.9, "median_lifetime_ps": 6.3, "percent_of_heat_capacity_that_carries_half_the_heat": 0.54}, "frequency_below_which_heat_is_carried_cm-1": {"50%": 81, "90%": 172}, "percent_of_heat_by_frequency_cm-1": {"0 to 50": 18, "50 to 75": 24, "75 to 100": 18, "100 to 125": 16, "125 to 150": 10, "150 to 175": 4, "175 to 200": 2, "200 to 225": 2, "225 to 250": 2, "over 250": 4}, "percent_of_heat_by_branch": {"1": 28, "2": 28, "3": 33, "4": 2, "5": 1, "6": 2, "7 to 30": 6}, "modes_that_carry_the_most_heat": [{"branch": 3, "at": "q = (1/11, 0, 0)", "equivalent_wavevectors": 6, "frequency_cm-1": 53, "speed_km_per_s": 7.6, "lifetime_ps": 27, "percent_of_heat": 9.7}, {"branch": 3, "at": "q = (0, 0, 1/3)", "equivalent_wavevectors": 2, "frequency_cm-1": 58, "speed_km_per_s": 7.1, "lifetime_ps": 34, "percent_of_heat": 4.9}, {"branch": 1, "at": "q = (1/11, 0, 1/3)", "equivalent_wavevectors": 6, "frequency_cm-1": 41, "speed_km_per_s": 3.9, "lifetime_ps": 34, "percent_of_heat": 3.3}, {"branch": 1, "at": "q = (0, 1/11, 1/3)", "equivalent_wavevectors": 6, "frequency_cm-1": 41, "speed_km_per_s": 3.9, "lifetime_ps": 34, "percent_of_heat": 3.3}, {"branch": 1, "at": "q = (1/11, 0, 0)", "equivalent_wavevectors": 6, "frequency_cm-1": 26, "speed_km_per_s": 3.8, "lifetime_ps": 34, "percent_of_heat": 3.1}, {"branch": 2, "at": "q = (1/11, 0, 0)", "equivalent_wavevectors": 6, "frequency_cm-1": 30, "speed_km_per_s": 4.3, "lifetime_ps": 21, "percent_of_heat": 2.5}, {"branch": 3, "at": "q = (1/11, 0, 1/3)", "equivalent_wavevectors": 6, "frequency_cm-1": 80, "speed_km_per_s": 7.3, "lifetime_ps": 7.4, "percent_of_heat": 2.5}, {"branch": 3, "at": "q = (1/11, 1/11, 0)", "equivalent_wavevectors": 6, "frequency_cm-1": 91, "speed_km_per_s": 7.3, "lifetime_ps": 7.9, "percent_of_heat": 2.1}], "heat_capacity_weighted_anharmonic_linewidth_percent_of_frequency": 3.0, "cubic_forces_at_classical_thermal_displacements_percent_of_harmonic": 21, "four_phonon_percent_of_heat_carrying_phonons_scattering": 7, "tunnelling_percent_of_conductivity": 8}, "structure": {"cell": {"a": 5.089, "c": 13.796}, "sites": [["Mg", "3a", 0, 0, 0], ["Fe", "3a", 0, 0, 0.2067], ["Fe", "3a", 0, 0, 0.493], ["Pd", "3a", 0, 0, 0.6968], ["O", "9b", 0.03, 0.3561, 0.7712], ["O", "9b", 0.0375, 0.6759, 0.2694]], "relaxed_in": "r²SCAN+U (U = 2.5 eV on Fe)", "starting_structure": "a calculated one, made by putting other elements into a structure from the Materials Project or the Crystallography Open Database and relaxing it with the learned potential PET-OMat"}, "ground_state": {"method": "r²SCAN+U", "program": "dft", "energy_above_hull_meV_per_atom": 34, "magnetic_order": "antiferromagnetic"}, "notes_on_the_results": {"notes": ["The conductivity would be 7% higher without four-phonon scattering, and unchanged in the relaxation-time approximation.", "Our own correction for the longest sound waves, which phono3py's mesh samples poorly, gives 14% of the conductivity.", "The grains' walls are taken to scatter every phonon. The conductivity in grains includes 0.51 W/(m K) of tunnelling, which was calculated again with the walls' scattering added to the modes' widths. The values by axis within one grain include tunnelling.", "Tunnelling isn't calculated again for the mean values without four-phonon scattering and with one isotope of each element, but is held at 0.51 W/(m K).", "By the fitted force constants, the lowest optical mode at Γ is 187 cm⁻¹, moving the atoms mostly along c, with 88% of its kinetic energy on Fe (50% on Fe1 and 38% on Fe2); and the lowest mode of the waves that double the cell, at q = (1/2, 0, 1/2), is 131 cm⁻¹, with 53% of its kinetic energy on Fe (36% on Fe2 and 16% on Fe1), 30% on Pd and 17% on O. A mode can be low because its atoms are heavy, so these shares needn't show which atom is held most loosely.", "A separate calculation of its harmonic spectrum, by frozen waves, found no imaginary mode at its own wavevectors."]}, "run_times": {"this_property": ["Drawing of randomly displaced supercells: 3 s on 4 vCPUs (AMD EPYC).", "r²SCAN+U single point, 74 runs (spin-polarised): from 15 s (60 atoms, 2×2×2 k-mesh) to 1.7 min (100 atoms, 18 k-points) on 16 vCPUs (AMD EPYC), summing to 49 min.", "PBEsol+U single point (20 atoms, 49 k-points, spin-polarised): 9 s on 4 vCPUs (AMD EPYC).", "PBEsol+U single point (20 atoms, 242 k-points, spin-polarised): 12 s on 16 vCPUs (AMD EPYC).", "PBEsol+U relaxation (20 atoms, 49 k-points, spin-polarised, 5 steps): 12 s on 16 vCPUs (AMD EPYC).", "PBEsol+U single point with band energies, 3 runs (20 atoms, 242 k-points, spin-polarised): from 14 s (bands at 15 k-points) to 20 s (bands at 48 k-points) on 16 vCPUs (AMD EPYC), summing to 53 s.", "PBEsol+U DFPT permittivity and Born charges with their ground state (20 atoms, 108 k-points, further k-points of its own for the field's response, spin-polarised): 61 s on 16 vCPUs (AMD EPYC).", "phono3py and FourPhonon, phonon Boltzmann transport with three-phonon scattering and randomly sampled four-phonon processes, after a fit of force constants to given forces (10 atoms, 1,089 three-phonon q-points): 3.8 min on 16 vCPUs (AMD EPYC).", "Together these used 15 vCPU-hours."]}}